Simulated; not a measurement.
{"formula": "RbCeCdTe3", "space_group": "Cmcm", "property": "orbital make-up of the electronic states", "method": {"name": "r²SCAN+rVV10, with Löwdin's projections of the states", "program": "our DFT code", "known_error": "In our tests on 61 crystals, our DFT code and VASP agreed within 0.05 eV on a centre and 1 point on a share nine times in ten, but another choice of orbitals often changes a share by 10 to 60% of itself, and typically moves a centre by 0.1 eV, or by 0.3 for an early metal's d and 0.7 for a metal's p."}, "notes": ["Our DFT code projects the states on free atoms' orbitals, made orthogonal by Löwdin's method, and our own script averages over energy, so counts and shares are approximate.", "A shell's centre is the mean energy of the middle 80% of its filled states, over all its element's atoms, and its marks are the means around their 10% and 90% points. Its count includes its share of the bonds, so a formally empty shell has one too.", "In our tests against measurement (in arXiv:1505.05245 and arXiv:2007.11150), r²SCAN put the d states of Zn and Cd 1.6 to 3.2 eV too high.", "Energies are from the valence-band top, and states are counted down to −12 eV, or −17 for Rb 4p, Ce 5d, Cd 4d, Te 5s and Te 5p. A shell may have gaps between its marks, so its centre is a mean and needn't be a level. Weight in a distant band can pull a mark far out, and the centre too.", "The shares of the highest filled and the lowest empty state are means over any states that are degenerate with them. Those within 0.3 eV can differ, since a flatter band nearby can outweigh that state.", "The rest of the states lies in shells that aren't named, such as most elements' outer s, or in no orbital, as between the atoms. Most metals' empty p shells aren't projected on, so their neighbours' counts and shares take in part of that weight.", "The d shell of Ce is wide enough to take in part of the neighbours' states, so its weight in the filled states can be too high.", "These states are calculated without spin–orbit coupling, which would split Ce 4f, Rb 4p and Te 5p.", "The remaining notes are on the crystal's structure and ground state.", "r²SCAN leaves the 4f electron of trivalent Ce at the Fermi level, which can make an insulator a metal. A partly filled 4f shell has several states in r²SCAN, and a calculation can end in one that is up to 0.1 eV per atom above the lowest.", "r²SCAN+rVV10 can choose the wrong magnetic order, or give one to a crystal that really has none."], "caution": "The crystal's structure or ground state is in some doubt; see the notes after the results.", "structure": {"cell": {"a": 4.613, "b": 15.912, "c": 12.066}, "sites": [["Rb", "4c", 0, 0.2496, 0.25], ["Ce", "4a", 0, 0, 0], ["Cd", "4c", 0, 0.5372, 0.25], ["Te", "4c", 0, 0.9281, 0.25], ["Te", "8f", 0, 0.3663, 0.5558]], "relaxed_in": "r²SCAN+rVV10", "starting_structure": "a calculated one from the Open Quantum Materials Database"}, "values": {"filled_shells": {"Rb 4p": {"electrons_per_atom": 6.0, "centre_eV": -11.6, "lower_mark_eV": -11.8, "upper_mark_eV": -11.2}, "Ce 5d": {"electrons_per_atom": 1.9, "centre_eV": null, "lower_mark_eV": null, "upper_mark_eV": -1.6}, "Ce 4f": {"electrons_per_atom": 1.3, "centre_eV": -0.16, "lower_mark_eV": -1.4, "upper_mark_eV": 0.0}, "Cd 4d": {"electrons_per_atom": 10.0, "centre_eV": -9.0, "lower_mark_eV": -9.5, "upper_mark_eV": -8.8}, "Te 5s": {"electrons_per_atom": 1.8, "centre_eV": -10.77, "lower_mark_eV": -11.6, "upper_mark_eV": -8.6}, "Te 5p": {"electrons_per_atom": 4.8, "centre_eV": -2.16, "lower_mark_eV": -3.7, "upper_mark_eV": -1.2}}, "shares_within_0.3_eV_of_the_valence_band_top_percent": {"Ce 4f": 99}, "shares_within_0.3_eV_of_the_conduction_band_bottom_percent": {"Ce 4f": 92, "Te 5p": 3, "Ce 5d": 2, "the rest": 2}, "shares_of_the_highest_filled_state_percent": {"Ce 4f": 100}, "shares_of_the_lowest_empty_state_percent": {"Ce 4f": 91, "Ce 5d": 5, "Te 5p": 2, "the rest": 2}}, "ground_state": {"method": "r²SCAN+rVV10", "program": "our DFT code", "energy_above_hull_meV_per_atom": 0, "magnetic_order": "antiferromagnetic"}, "notes_on_the_results": {"notes": ["Part of Ce 5d lies far down, among the s bands, which pull its lower mark down to −9.5 eV, and can pull its centre too, which comes out at −3.03 eV, so neither is given as a value.", "The highest energy at which Rb 4p holds most of the states is −11.44 eV, with no empty range between that and the next filled states.", "The remaining notes are on the crystal's structure and ground state.", "Beside the open 4f shell of trivalent Ce, the gap in r²SCAN+rVV10 usually opens at the 4f levels, and one of this size was typically a third of HSE06's in our tests."]}, "run_times": {"this_property": ["Our DFT code, r²SCAN+rVV10 single point with density of states (24 atoms, 36 k-points, 245-point k-mesh for the density of states, spin-polarised): 8.0 min on 16 vCPUs (Intel Xeon)."]}}